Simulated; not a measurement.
{"material": "amorphous Al₀.₇Zn₀.₃O₁.₃₅ on 4H-SiC", "family": "amorphous insulators on GaN and silicon carbide", "design": {"channel": "4H-SiC", "host": "Al", "guest": "Zn", "share": 0.3, "nitrogen": 0}, "what": "one periodic stack of amorphous Al₀.₇Zn₀.₃O₁.₃₅ and 4H-SiC(0001), with two interfaces", "formula": "Al36Zn15C120H24O81Si120", "method": "Quenched from the melt with the learned potential PET-MAD, and partly relaxed in r²SCAN with the channel's inner planes held. The barriers use this stack's line-up, HSE06 edges for the channel, and dielectric-dependent PBE0 edges for the vibrating glass. The channel is two mirrored halves, whose backs are capped with hydrogen and face each other across a gap.", "check_against_measurements": {"summary": "Barriers for holes were compared with 18 photoemission values from three groups, mostly of simple oxides on GaN. A change of insulator within one group's values was 0.63 eV off, against 1.03 eV for predicting no change, but among the metal oxides alone it was hardly better than predicting no change. Barriers for electrons failed the same check (1.6 eV off, no better than no change), and oxynitrides, the interface's own dipole and the other properties are unchecked.", "properties": {"barrier for holes": {"bar": "missed, with an error in a change of 0.63 eV, where 0.5 was allowed and predicting no change gives 1.03", "least_change_taken_as_resolved": "0.65 eV"}}, "failed": {"barrier for electrons": "an error in a change of 1.63 eV, against a bar of 0.50 and 1.60 for predicting no change"}}, "known_limit": "Against 12 measured cases on GaN and SiC, ten of this method's conduction edges were within about 0.8 eV, as often high as low. MgO's was about 3 eV too low, and that of an oxide of Al and Ti 1.5 eV too high. So a change in the barrier for electrons between insulators was no better than predicting none.", "caveats": ["By our own rule, a cell is partly crystallised if its cations' strongest Bragg peak is over half a perfect crystal's. Glassy ones have 0.15 to 0.4 of it, and some lie between.", "The hybrid's gaps of these glasses can miss those of real films by about 2 eV either way. Silica's is 9.9 eV against a measured 8.9 (Afanas'ev and Stesmans, 2000), and MgO's barriers on GaN are 2.3 eV for holes and 0.1 for electrons, against a measured 1.2 and 2.8 (Supardan and colleagues, 2019)."], "against_photoemission": "This very pair wasn't compared. In the check's Al₂O₃ on 4H-SiC, the insulator's conduction edge over the channel's valence edge is 0.82 eV below one group's measured value, and the barrier for holes is 0.71 eV above one group's measured value. This design may miss by another amount.", "quench_ps": 14.1, "partly_crystallised": false, "strongest_bragg_peak_of_the_cations": 0.28, "barriers_ev": {"electrons": -0.128, "holes": 3.047}, "r2scan_gap_at_one_k_point_ev": 2.795, "largest_force_left_ev_angstrom": 0.08, "structure_from_learned_potential": {"lattice_angstrom": [[9.228, 5.328, 0.0], [-9.228, 5.328, 0.0], [0.0, 0.0, 44.833]], "sites_fractional": [["Si", 0.9996, 0.4998, 0.6116], ["Si", 0.1686, 0.8375, 0.6119], ["Si", 0.0027, 0.0022, 0.6106], ["Si", 0.1651, 0.3343, 0.6109], ["Si", 0.3349, 0.6662, 0.6101], ["Si", 0.3352, 0.1736, 0.6104], ["Si", 0.5019, 0.4981, 0.612], ["Si", 0.6648, 0.8363, 0.611], ["Si", 0.499, 0.0004, 0.6114], ["Si", 0.6618, 0.329, 0.6111], ["Si", 0.836, 0.6693, 0.6121], ["Si", 0.8371, 0.1692, 0.611], ["C", 0.166, 0.6682, 0.5981], ["C", 0.3335, 0.0033, 0.5975], ["C", 0.1669, 0.1691, 0.5969], ["C", 0.3354, 0.4993, 0.5974], ["C", 0.4986, 0.8348, 0.5964], ["C", 0.5019, 0.3351, 0.5962], ["C", 0.6681, 0.6679, 0.5985], ["C", 0.8348, 0.0016, 0.5973], ["C", 0.6674, 0.1659, 0.5976], ["C", 0.8317, 0.4997, 0.5986], ["C", 0.0011, 0.8336, 0.5973], ["C", 0.0006, 0.3361, 0.5965], ["Si", 0.1663, 0.667, 0.5554], ["Si", 0.3332, 0.0004, 0.5553], ["Si", 0.1666, 0.1671, 0.555], ["Si", 0.3338, 0.4997, 0.5552], ["Si", 0.4997, 0.8338, 0.5549], ["Si", 0.5003, 0.3337, 0.5547], ["Si", 0.6669, 0.6667, 0.5557], ["Si", 0.8336, 0.0004, 0.5552], ["Si", 0.6666, 0.1663, 0.5553], ["Si", 0.8329, 0.4999, 0.5556], ["Si", 0.0001, 0.8331, 0.5552], ["Si", 0.0001, 0.3339, 0.5549], ["C", 0.1667, 0.5, 0.5412], ["C", 0.3333, 0.8333, 0.5412], ["C", 0.1667, 1.0, 0.5412], ["C", 0.3333, 0.3333, 0.5412], ["C", 0.5, 0.6667, 0.5412], ["C", 0.5, 0.1667, 0.5412], ["C", 0.6667, 0.5, 0.5412], ["C", 0.8333, 0.8333, 0.5412], ["C", 0.6667, 1.0, 0.5412], ["C", 0.8333, 0.3333, 0.5412], ["C", 0.0, 0.6667, 0.5412], ["C", 0.0, 0.1667, 0.5412], ["Si", 0.1667, 0.5, 0.4989], ["Si", 0.3333, 0.8333, 0.4989], ["Si", 0.1667, 1.0, 0.4989], ["Si", 0.3333, 0.3333, 0.4989], ["Si", 0.5, 0.6667, 0.4989], ["Si", 0.5, 0.1667, 0.4989], ["Si", 0.6667, 0.5, 0.4989], ["Si", 0.8333, 0.8333, 0.4989], ["Si", 0.6667, 1.0, 0.4989], ["Si", 0.8333, 0.3333, 0.4989], ["Si", 0.0, 0.6667, 0.4989], ["Si", 0.0, 0.1667, 0.4989], ["C", 0.1667, 0.6667, 0.4849], ["C", 0.3333, 0.0, 0.4849], ["C", 0.1667, 0.1667, 0.4849], ["C", 0.3333, 0.5, 0.4849], ["C", 0.5, 0.8333, 0.4849], ["C", 0.5, 0.3333, 0.4849], ["C", 0.6667, 0.6667, 0.4849], ["C", 0.8333, 0.0, 0.4849], ["C", 0.6667, 0.1667, 0.4849], ["C", 0.8333, 0.5, 0.4849], ["C", 0.0, 0.8333, 0.4849], ["C", 0.0, 0.3333, 0.4849], ["Si", 0.1667, 0.6667, 0.4428], ["Si", 0.3333, 0.0, 0.4428], ["Si", 0.1667, 0.1667, 0.4428], ["Si", 0.3333, 0.5, 0.4428], ["Si", 0.5, 0.8333, 0.4428], ["Si", 0.5, 0.3333, 0.4428], ["Si", 0.6667, 0.6667, 0.4428], ["Si", 0.8333, 0.0, 0.4428], ["Si", 0.6667, 0.1667, 0.4428], ["Si", 0.8333, 0.5, 0.4428], ["Si", 0.0, 0.8333, 0.4428], ["Si", 0.0, 0.3333, 0.4428], ["C", 1.0, 0.5, 0.4289], ["C", 0.1667, 0.8333, 0.4289], ["C", 0.0, 0.0, 0.4289], ["C", 0.1667, 0.3333, 0.4289], ["C", 0.3333, 0.6667, 0.4289], ["C", 0.3333, 0.1667, 0.4289], ["C", 0.5, 0.5, 0.4289], ["C", 0.6667, 0.8333, 0.4289], ["C", 0.5, 1.0, 0.4289], ["C", 0.6667, 0.3333, 0.4289], ["C", 0.8333, 0.6667, 0.4289], ["C", 0.8333, 0.1667, 0.4289], ["Si", 1.0, 0.5, 0.3866], ["Si", 0.1667, 0.8333, 0.3866], ["Si", 0.0, 0.0, 0.3866], ["Si", 0.1667, 0.3333, 0.3866], ["Si", 0.3333, 0.6667, 0.3866], ["Si", 0.3333, 0.1667, 0.3866], ["Si", 0.5, 0.5, 0.3866], ["Si", 0.6667, 0.8333, 0.3866], ["Si", 0.5, 1.0, 0.3866], ["Si", 0.6667, 0.3333, 0.3866], ["Si", 0.8333, 0.6667, 0.3866], ["Si", 0.8333, 0.1667, 0.3866], ["C", 0.1667, 0.6667, 0.3725], ["C", 0.3333, 0.0, 0.3725], ["C", 0.1667, 0.1667, 0.3725], ["C", 0.3333, 0.5, 0.3725], ["C", 0.5, 0.8333, 0.3725], ["C", 0.5, 0.3333, 0.3725], ["C", 0.6667, 0.6667, 0.3725], ["C", 0.8333, 0.0, 0.3725], ["C", 0.6667, 0.1667, 0.3725], ["C", 0.8333, 0.5, 0.3725], ["C", 0.0, 0.8333, 0.3725], ["C", 0.0, 0.3333, 0.3725], ["H", 0.1667, 0.6667, 0.3487], ["H", 0.3333, 0.0, 0.3487], ["H", 0.1667, 0.1667, 0.3487], ["H", 0.3333, 0.5, 0.3487], ["H", 0.5, 0.8333, 0.3487], ["H", 0.5, 0.3333, 0.3487], ["H", 0.6667, 0.6667, 0.3487], ["H", 0.8333, 0.0, 0.3487], ["H", 0.6667, 0.1667, 0.3487], ["H", 0.8333, 0.5, 0.3487], ["H", 0.0, 0.8333, 0.3487], ["H", 0.0, 0.3333, 0.3487], ["Si", 0.996, 0.5015, 0.0001], ["Si", 0.1643, 0.8398, 0.0006], ["Si", 0.9995, 0.0017, 0.0006], ["Si", 0.1665, 0.3379, 0.9994], ["Si", 0.3294, 0.6748, 0.9996], ["Si", 0.3318, 0.1713, 0.0015], ["Si", 0.4966, 0.505, 0.001], ["Si", 0.6666, 0.8383, 0.0004], ["Si", 0.4969, 0.0072, 0.9988], ["Si", 0.6619, 0.3347, 0.9989], ["Si", 0.8247, 0.6654, 0.9995], ["Si", 0.834, 0.1698, 0.9989], ["C", 0.162, 0.6705, 0.0136], ["C", 0.3315, 0.0041, 0.0149], ["C", 0.1649, 0.1705, 0.014], ["C", 0.3299, 0.5056, 0.0135], ["C", 0.499, 0.8397, 0.0132], ["C", 0.4982, 0.3372, 0.0144], ["C", 0.6638, 0.6701, 0.0148], ["C", 0.8339, 0.0039, 0.0138], ["C", 0.6661, 0.1699, 0.0127], ["C", 0.8289, 0.5009, 0.0131], ["C", 0.9945, 0.8323, 0.0138], ["C", 0.9998, 0.3365, 0.014], ["Si", 0.1658, 0.6672, 0.056], ["Si", 0.3334, 0.0006, 0.0565], ["Si", 0.1662, 0.1674, 0.0563], ["Si", 0.3326, 0.5011, 0.056], ["Si", 0.4999, 0.8347, 0.0557], ["Si", 0.5, 0.3339, 0.0563], ["Si", 0.6664, 0.6673, 0.0564], ["Si", 0.8335, 0.0008, 0.056], ["Si", 0.6665, 0.1671, 0.0555], ["Si", 0.8324, 0.4999, 0.0558], ["Si", 0.9987, 0.8326, 0.0561], ["Si", 0.0001, 0.3337, 0.056], ["C", 0.1667, 0.5, 0.0701], ["C", 0.3333, 0.8333, 0.0701], ["C", 0.1667, 1.0, 0.0701], ["C", 0.3333, 0.3333, 0.0701], ["C", 0.5, 0.6667, 0.0701], ["C", 0.5, 0.1667, 0.0701], ["C", 0.6667, 0.5, 0.0701], ["C", 0.8333, 0.8333, 0.0701], ["C", 0.6667, 1.0, 0.0701], ["C", 0.8333, 0.3333, 0.0701], ["C", 0.0, 0.6667, 0.0701], ["C", 0.0, 0.1667, 0.0701], ["Si", 0.1667, 0.5, 0.1123], ["Si", 0.3333, 0.8333, 0.1123], ["Si", 0.1667, 1.0, 0.1123], ["Si", 0.3333, 0.3333, 0.1123], ["Si", 0.5, 0.6667, 0.1123], ["Si", 0.5, 0.1667, 0.1123], ["Si", 0.6667, 0.5, 0.1123], ["Si", 0.8333, 0.8333, 0.1123], ["Si", 0.6667, 1.0, 0.1123], ["Si", 0.8333, 0.3333, 0.1123], ["Si", 0.0, 0.6667, 0.1123], ["Si", 0.0, 0.1667, 0.1123], ["C", 0.1667, 0.6667, 0.1264], ["C", 0.3333, 0.0, 0.1264], ["C", 0.1667, 0.1667, 0.1264], ["C", 0.3333, 0.5, 0.1264], ["C", 0.5, 0.8333, 0.1264], ["C", 0.5, 0.3333, 0.1264], ["C", 0.6667, 0.6667, 0.1264], ["C", 0.8333, 0.0, 0.1264], ["C", 0.6667, 0.1667, 0.1264], ["C", 0.8333, 0.5, 0.1264], ["C", 0.0, 0.8333, 0.1264], ["C", 0.0, 0.3333, 0.1264], ["Si", 0.1667, 0.6667, 0.1685], ["Si", 0.3333, 0.0, 0.1685], ["Si", 0.1667, 0.1667, 0.1685], ["Si", 0.3333, 0.5, 0.1685], ["Si", 0.5, 0.8333, 0.1685], ["Si", 0.5, 0.3333, 0.1685], ["Si", 0.6667, 0.6667, 0.1685], ["Si", 0.8333, 0.0, 0.1685], ["Si", 0.6667, 0.1667, 0.1685], ["Si", 0.8333, 0.5, 0.1685], ["Si", 0.0, 0.8333, 0.1685], ["Si", 0.0, 0.3333, 0.1685], ["C", 1.0, 0.5, 0.1824], ["C", 0.1667, 0.8333, 0.1824], ["C", 0.0, 0.0, 0.1824], ["C", 0.1667, 0.3333, 0.1824], ["C", 0.3333, 0.6667, 0.1824], ["C", 0.3333, 0.1667, 0.1824], ["C", 0.5, 0.5, 0.1824], ["C", 0.6667, 0.8333, 0.1824], ["C", 0.5, 1.0, 0.1824], ["C", 0.6667, 0.3333, 0.1824], ["C", 0.8333, 0.6667, 0.1824], ["C", 0.8333, 0.1667, 0.1824], ["Si", 1.0, 0.5, 0.2246], ["Si", 0.1667, 0.8333, 0.2246], ["Si", 0.0, 0.0, 0.2246], ["Si", 0.1667, 0.3333, 0.2246], ["Si", 0.3333, 0.6667, 0.2246], ["Si", 0.3333, 0.1667, 0.2246], ["Si", 0.5, 0.5, 0.2246], ["Si", 0.6667, 0.8333, 0.2246], ["Si", 0.5, 1.0, 0.2246], ["Si", 0.6667, 0.3333, 0.2246], ["Si", 0.8333, 0.6667, 0.2246], ["Si", 0.8333, 0.1667, 0.2246], ["C", 0.1667, 0.6667, 0.2387], ["C", 0.3333, 0.0, 0.2387], ["C", 0.1667, 0.1667, 0.2387], ["C", 0.3333, 0.5, 0.2387], ["C", 0.5, 0.8333, 0.2387], ["C", 0.5, 0.3333, 0.2387], ["C", 0.6667, 0.6667, 0.2387], ["C", 0.8333, 0.0, 0.2387], ["C", 0.6667, 0.1667, 0.2387], ["C", 0.8333, 0.5, 0.2387], ["C", 0.0, 0.8333, 0.2387], ["C", 0.0, 0.3333, 0.2387], ["H", 0.1667, 0.6667, 0.2626], ["H", 0.3333, 0.0, 0.2626], ["H", 0.1667, 0.1667, 0.2626], ["H", 0.3333, 0.5, 0.2626], ["H", 0.5, 0.8333, 0.2626], ["H", 0.5, 0.3333, 0.2626], ["H", 0.6667, 0.6667, 0.2626], ["H", 0.8333, 0.0, 0.2626], ["H", 0.6667, 0.1667, 0.2626], ["H", 0.8333, 0.5, 0.2626], ["H", 0.0, 0.8333, 0.2626], ["H", 0.0, 0.3333, 0.2626], ["Al", 0.8244, 0.7314, 0.7618], ["Al", 0.9554, 0.9743, 0.8121], ["Al", 0.498, 0.5567, 0.725], ["O", 0.5679, 0.6472, 0.8007], ["O", 0.3425, 0.9684, 0.7409], ["O", 0.7606, 0.1416, 0.7534], ["O", 0.288, 0.7435, 0.7083], ["O", 0.3165, 0.0158, 0.9213], ["O", 0.4166, 0.1605, 0.6967], ["O", 0.6026, 0.6373, 0.9152], ["O", 0.2811, 0.8603, 0.8107], ["O", 0.4982, 0.4805, 0.6486], ["O", 0.5246, 0.7309, 0.8637], ["Al", 0.9112, 0.2576, 0.7301], ["Al", 0.9424, 0.9778, 0.7193], ["Al", 0.1637, 0.7441, 0.8766], ["Al", 0.6269, 0.3721, 0.8883], ["O", 0.1462, 0.1281, 0.9138], ["O", 0.0637, 0.9187, 0.7019], ["O", 0.9861, 0.5224, 0.8072], ["Zn", 0.4829, 0.3421, 0.8276], ["O", 0.861, 0.3027, 0.6958], ["Al", 0.9928, 0.5513, 0.7661], ["Zn", 0.5023, 0.7124, 0.941], ["Al", 0.6361, 0.515, 0.9403], ["O", 0.8012, 0.6522, 0.9626], ["O", 0.0587, 0.3515, 0.8446], ["O", 0.2466, 0.1779, 0.7491], ["Al", 0.2666, 0.9928, 0.8287], ["O", 0.5353, 0.4437, 0.8656], ["O", 0.1882, 0.6035, 0.8626], ["O", 0.1854, 0.6774, 0.759], ["O", 0.7752, 0.5324, 0.9087], ["O", 0.6453, 0.3182, 0.6482], ["Al", 0.3844, 0.146, 0.7351], ["Al", 0.7228, 0.8847, 0.8514], ["Zn", 0.8207, 0.4772, 0.6701], ["Zn", 0.6722, 0.139, 0.6726], ["O", 0.7503, 0.7247, 0.8553], ["O", 0.8689, 0.7802, 0.8001], ["O", 0.5507, 0.1788, 0.897], ["Al", 0.1377, 0.4356, 0.881], ["O", 0.9911, 0.4838, 0.9634], ["O", 0.0124, 0.993, 0.964], ["O", 0.0153, 0.3886, 0.9104], ["O", 0.8512, 0.1852, 0.6475], ["Al", 0.1956, 0.1906, 0.786], ["O", 0.3392, 0.3527, 0.8011], ["O", 0.9279, 0.8547, 0.9052], ["O", 0.4975, 0.3475, 0.9212], ["O", 0.5106, 0.6802, 0.6995], ["Al", 0.0094, 0.3452, 0.6687], ["Zn", 0.2095, 0.2936, 0.7179], ["O", 0.1752, 0.8469, 0.6492], ["O", 0.6533, 0.5814, 0.7463], ["O", 0.3486, 0.8915, 0.8693], ["O", 0.8058, 0.4227, 0.7587], ["O", 0.6905, 0.478, 0.8123], ["O", 0.1925, 0.9981, 0.8658], ["O", 0.3364, 0.6628, 0.6463], ["O", 0.0005, 0.1613, 0.7182], ["O", 0.3449, 0.1968, 0.6466], ["Al", 0.8516, 0.6937, 0.8834], ["O", 0.1618, 0.3394, 0.962], ["O", 0.8537, 0.1814, 0.9628], ["O", 0.6599, 0.0003, 0.8665], ["O", 0.3267, 0.1692, 0.9644], ["O", 0.9893, 0.4867, 0.649], ["Zn", 0.1446, 0.8197, 0.7307], ["Al", 0.1327, 0.5259, 0.8271], ["Al", 0.4894, 0.8593, 0.8801], ["Zn", 0.9069, 0.194, 0.8203], ["O", 0.8128, 0.8683, 0.6926], ["O", 0.9385, 0.0049, 0.8533], ["Al", 0.2099, 0.5635, 0.7298], ["Zn", 0.6994, 0.9435, 0.7723], ["Zn", 0.2977, 0.3301, 0.9273], ["O", 0.6686, 0.4337, 0.6981], ["O", 0.1546, 0.7229, 0.9153], ["O", 0.1755, 0.862, 0.964], ["O", 0.8532, 0.6765, 0.6499], ["O", 0.6765, 0.843, 0.9641], ["O", 0.0387, 0.4239, 0.7474], ["O", 0.4525, 0.8342, 0.9174], ["O", 0.0143, 0.9959, 0.6467], ["O", 0.4955, 0.9995, 0.6481], ["O", 0.3277, 0.6973, 0.9636], ["Al", 0.4923, 0.5691, 0.8825], ["O", 0.9899, 0.6908, 0.864], ["Al", 0.9341, 0.8441, 0.6694], ["Zn", 0.3477, 0.5143, 0.6698], ["O", 0.4884, 0.8468, 0.7635], ["Al", 0.4962, 0.3311, 0.6737], ["Al", 0.6743, 0.4301, 0.7365], ["O", 0.9571, 0.6915, 0.7492], ["Al", 0.6398, 0.8415, 0.6842], ["O", 0.6583, 0.8435, 0.6464], ["Al", 0.3119, 0.8394, 0.9393], ["Al", 0.71, 0.6486, 0.8191], ["Al", 0.6976, 0.2427, 0.7717], ["Al", 0.4451, 0.8884, 0.7274], ["O", 0.7461, 0.2442, 0.8098], ["O", 0.1527, 0.3395, 0.6472], ["O", 0.305, 0.4583, 0.8938], ["O", 0.4806, 0.0207, 0.9624], ["Al", 0.4881, 0.1796, 0.9399], ["O", 0.6421, 0.3324, 0.9622], ["O", 0.439, 0.1451, 0.8412], ["Zn", 0.8329, 0.8429, 0.9426], ["O", 0.7534, 0.3665, 0.8615], ["Zn", 0.9689, 0.5576, 0.924], ["Zn", 0.3327, 0.8172, 0.6669], ["Zn", 0.2433, 0.0314, 0.6724], ["Al", 0.0504, 0.0109, 0.8836], ["Al", 0.1733, 0.0224, 0.9434], ["O", 0.3525, 0.5313, 0.7494], ["O", 0.5502, 0.2552, 0.7543], ["Al", 0.3699, 0.061, 0.8827], ["O", 0.5921, 0.9643, 0.7015], ["O", 0.8399, 0.896, 0.7511], ["Al", 0.8121, 0.4271, 0.8255], ["O", 0.7668, 0.9592, 0.8136], ["O", 0.4076, 0.3952, 0.7033], ["O", 0.1682, 0.4464, 0.6974], ["O", 0.4959, 0.5101, 0.9648], ["O", 0.287, 0.6013, 0.8042], ["Al", 0.3255, 0.7708, 0.7858], ["Zn", 0.6397, 0.1579, 0.8529], ["Al", 0.0018, 0.3326, 0.9472], ["O", 0.1536, 0.0338, 0.8074], ["O", 0.016, 0.1496, 0.7918], ["Al", 0.3941, 0.5324, 0.7893]]}, "structure_after_r2scan": {"lattice_angstrom": [[9.228, 5.328, 0.0], [-9.228, 5.328, 0.0], [0.0, 0.0, 44.833]], "sites_fractional": [["Si", 0.0002, 0.4973, 0.6117], ["Si", 0.1693, 0.8349, 0.6119], ["Si", 0.0031, 0.9994, 0.6108], ["Si", 0.165, 0.3315, 0.6108], ["Si", 0.3354, 0.6632, 0.6104], ["Si", 0.3355, 0.1714, 0.6106], ["Si", 0.5023, 0.4956, 0.6121], ["Si", 0.6655, 0.8337, 0.6112], ["Si", 0.4995, 0.998, 0.6117], ["Si", 0.6622, 0.3269, 0.6109], ["Si", 0.8365, 0.6667, 0.6119], ["Si", 0.8373, 0.1666, 0.6109], ["C", 0.1668, 0.6658, 0.5983], ["C", 0.3341, 0.0014, 0.5978], ["C", 0.1671, 0.1666, 0.597], ["C", 0.3355, 0.4969, 0.5975], ["C", 0.4991, 0.8323, 0.5967], ["C", 0.502, 0.333, 0.5962], ["C", 0.6684, 0.6658, 0.5986], ["C", 0.8351, 0.9992, 0.5975], ["C", 0.6675, 0.1638, 0.5977], ["C", 0.8324, 0.4976, 0.5987], ["C", 0.0017, 0.8314, 0.5973], ["C", 0.0008, 0.3338, 0.5965], ["Si", 0.1664, 0.6665, 0.5555], ["Si", 0.3333, 0.0001, 0.5554], ["Si", 0.1666, 0.1666, 0.5551], ["Si", 0.334, 0.4992, 0.5553], ["Si", 0.4998, 0.8333, 0.555], ["Si", 0.5003, 0.3333, 0.5548], ["Si", 0.6669, 0.6662, 0.5557], ["Si", 0.8337, 0.9999, 0.5553], ["Si", 0.6666, 0.1657, 0.5553], ["Si", 0.833, 0.4995, 0.5556], ["Si", 0.0003, 0.8328, 0.5552], ["Si", 0.0001, 0.3335, 0.5549], ["C", 0.1667, 0.5, 0.5412], ["C", 0.3333, 0.8333, 0.5412], ["C", 0.1667, 1.0, 0.5412], ["C", 0.3333, 0.3333, 0.5412], ["C", 0.5, 0.6667, 0.5412], ["C", 0.5, 0.1667, 0.5412], ["C", 0.6667, 0.5, 0.5412], ["C", 0.8333, 0.8333, 0.5412], ["C", 0.6667, 1.0, 0.5412], ["C", 0.8333, 0.3333, 0.5412], ["C", 0.0, 0.6667, 0.5412], ["C", 0.0, 0.1667, 0.5412], ["Si", 0.1667, 0.5, 0.4989], ["Si", 0.3333, 0.8333, 0.4989], ["Si", 0.1667, 1.0, 0.4989], ["Si", 0.3333, 0.3333, 0.4989], ["Si", 0.5, 0.6667, 0.4989], ["Si", 0.5, 0.1667, 0.4989], ["Si", 0.6667, 0.5, 0.4989], ["Si", 0.8333, 0.8333, 0.4989], ["Si", 0.6667, 1.0, 0.4989], ["Si", 0.8333, 0.3333, 0.4989], ["Si", 0.0, 0.6667, 0.4989], ["Si", 0.0, 0.1667, 0.4989], ["C", 0.1667, 0.6667, 0.4849], ["C", 0.3333, 0.0, 0.4849], ["C", 0.1667, 0.1667, 0.4849], ["C", 0.3333, 0.5, 0.4849], ["C", 0.5, 0.8333, 0.4849], ["C", 0.5, 0.3333, 0.4849], ["C", 0.6667, 0.6667, 0.4849], ["C", 0.8333, 0.0, 0.4849], ["C", 0.6667, 0.1667, 0.4849], ["C", 0.8333, 0.5, 0.4849], ["C", 0.0, 0.8333, 0.4849], ["C", 0.0, 0.3333, 0.4849], ["Si", 0.1667, 0.6667, 0.4428], ["Si", 0.3333, 0.0, 0.4428], ["Si", 0.1667, 0.1667, 0.4428], ["Si", 0.3333, 0.5, 0.4428], ["Si", 0.5, 0.8333, 0.4428], ["Si", 0.5, 0.3333, 0.4428], ["Si", 0.6667, 0.6667, 0.4428], ["Si", 0.8333, 0.0, 0.4428], ["Si", 0.6667, 0.1667, 0.4428], ["Si", 0.8333, 0.5, 0.4428], ["Si", 0.0, 0.8333, 0.4428], ["Si", 0.0, 0.3333, 0.4428], ["C", 1.0, 0.5, 0.4289], ["C", 0.1667, 0.8333, 0.4289], ["C", 0.0, 0.0, 0.4289], ["C", 0.1667, 0.3333, 0.4289], ["C", 0.3333, 0.6667, 0.4289], ["C", 0.3333, 0.1667, 0.4289], ["C", 0.5, 0.5, 0.4289], ["C", 0.6667, 0.8333, 0.4289], ["C", 0.5, 1.0, 0.4289], ["C", 0.6667, 0.3333, 0.4289], ["C", 0.8333, 0.6667, 0.4289], ["C", 0.8333, 0.1667, 0.4289], ["Si", 1.0, 0.5, 0.3866], ["Si", 0.1667, 0.8333, 0.3866], ["Si", 0.0, 0.0, 0.3866], ["Si", 0.1667, 0.3333, 0.3866], ["Si", 0.3333, 0.6667, 0.3866], ["Si", 0.3333, 0.1667, 0.3866], ["Si", 0.5, 0.5, 0.3866], ["Si", 0.6667, 0.8333, 0.3866], ["Si", 0.5, 1.0, 0.3866], ["Si", 0.6667, 0.3333, 0.3866], ["Si", 0.8333, 0.6667, 0.3866], ["Si", 0.8333, 0.1667, 0.3866], ["C", 0.1667, 0.6667, 0.3725], ["C", 0.3333, 0.0, 0.3725], ["C", 0.1667, 0.1667, 0.3725], ["C", 0.3333, 0.5, 0.3725], ["C", 0.5, 0.8333, 0.3725], ["C", 0.5, 0.3333, 0.3725], ["C", 0.6667, 0.6667, 0.3725], ["C", 0.8333, 0.0, 0.3725], ["C", 0.6667, 0.1667, 0.3725], ["C", 0.8333, 0.5, 0.3725], ["C", 0.0, 0.8333, 0.3725], ["C", 0.0, 0.3333, 0.3725], ["H", 0.1667, 0.6667, 0.3487], ["H", 0.3333, 0.0, 0.3487], ["H", 0.1667, 0.1667, 0.3487], ["H", 0.3333, 0.5, 0.3487], ["H", 0.5, 0.8333, 0.3487], ["H", 0.5, 0.3333, 0.3487], ["H", 0.6667, 0.6667, 0.3487], ["H", 0.8333, 0.0, 0.3487], ["H", 0.6667, 0.1667, 0.3487], ["H", 0.8333, 0.5, 0.3487], ["H", 0.0, 0.8333, 0.3487], ["H", 0.0, 0.3333, 0.3487], ["Si", 0.9973, 0.499, 0.0002], ["Si", 0.1651, 0.8367, 0.0007], ["Si", 0.0003, 0.9991, 0.0004], ["Si", 0.1674, 0.3353, 0.9997], ["Si", 0.3306, 0.6719, 0.9998], ["Si", 0.3325, 0.1686, 0.0016], ["Si", 0.4972, 0.5021, 0.001], ["Si", 0.6677, 0.8356, 0.0001], ["Si", 0.4979, 0.0041, 0.999], ["Si", 0.6629, 0.3323, 0.9991], ["Si", 0.8258, 0.6625, 0.9996], ["Si", 0.8345, 0.1672, 0.999], ["C", 0.163, 0.6681, 0.0136], ["C", 0.3323, 0.0018, 0.0149], ["C", 0.1657, 0.1681, 0.0139], ["C", 0.331, 0.5033, 0.0135], ["C", 0.5001, 0.8373, 0.0132], ["C", 0.4988, 0.3348, 0.0143], ["C", 0.6645, 0.6676, 0.0147], ["C", 0.8346, 0.0015, 0.0136], ["C", 0.6668, 0.1677, 0.0128], ["C", 0.8302, 0.4986, 0.0131], ["C", 0.9953, 0.8301, 0.0137], ["C", 0.0005, 0.3342, 0.014], ["Si", 0.1659, 0.6668, 0.056], ["Si", 0.3334, 0.0002, 0.0564], ["Si", 0.1662, 0.1669, 0.0562], ["Si", 0.3327, 0.5006, 0.0559], ["Si", 0.5002, 0.8343, 0.0557], ["Si", 0.5, 0.3334, 0.0563], ["Si", 0.6665, 0.6668, 0.0563], ["Si", 0.8336, 0.0002, 0.0559], ["Si", 0.6666, 0.1666, 0.0555], ["Si", 0.8325, 0.4995, 0.0558], ["Si", 0.9987, 0.8321, 0.056], ["Si", 0.0002, 0.3333, 0.056], ["C", 0.1667, 0.5, 0.0701], ["C", 0.3333, 0.8333, 0.0701], ["C", 0.1667, 1.0, 0.0701], ["C", 0.3333, 0.3333, 0.0701], ["C", 0.5, 0.6667, 0.0701], ["C", 0.5, 0.1667, 0.0701], ["C", 0.6667, 0.5, 0.0701], ["C", 0.8333, 0.8333, 0.0701], ["C", 0.6667, 1.0, 0.0701], ["C", 0.8333, 0.3333, 0.0701], ["C", 0.0, 0.6667, 0.0701], ["C", 0.0, 0.1667, 0.0701], ["Si", 0.1667, 0.5, 0.1123], ["Si", 0.3333, 0.8333, 0.1123], ["Si", 0.1667, 1.0, 0.1123], ["Si", 0.3333, 0.3333, 0.1123], ["Si", 0.5, 0.6667, 0.1123], ["Si", 0.5, 0.1667, 0.1123], ["Si", 0.6667, 0.5, 0.1123], ["Si", 0.8333, 0.8333, 0.1123], ["Si", 0.6667, 1.0, 0.1123], ["Si", 0.8333, 0.3333, 0.1123], ["Si", 0.0, 0.6667, 0.1123], ["Si", 0.0, 0.1667, 0.1123], ["C", 0.1667, 0.6667, 0.1264], ["C", 0.3333, 0.0, 0.1264], ["C", 0.1667, 0.1667, 0.1264], ["C", 0.3333, 0.5, 0.1264], ["C", 0.5, 0.8333, 0.1264], ["C", 0.5, 0.3333, 0.1264], ["C", 0.6667, 0.6667, 0.1264], ["C", 0.8333, 0.0, 0.1264], ["C", 0.6667, 0.1667, 0.1264], ["C", 0.8333, 0.5, 0.1264], ["C", 0.0, 0.8333, 0.1264], ["C", 0.0, 0.3333, 0.1264], ["Si", 0.1667, 0.6667, 0.1685], ["Si", 0.3333, 0.0, 0.1685], ["Si", 0.1667, 0.1667, 0.1685], ["Si", 0.3333, 0.5, 0.1685], ["Si", 0.5, 0.8333, 0.1685], ["Si", 0.5, 0.3333, 0.1685], ["Si", 0.6667, 0.6667, 0.1685], ["Si", 0.8333, 0.0, 0.1685], ["Si", 0.6667, 0.1667, 0.1685], ["Si", 0.8333, 0.5, 0.1685], ["Si", 0.0, 0.8333, 0.1685], ["Si", 0.0, 0.3333, 0.1685], ["C", 1.0, 0.5, 0.1824], ["C", 0.1667, 0.8333, 0.1824], ["C", 0.0, 0.0, 0.1824], ["C", 0.1667, 0.3333, 0.1824], ["C", 0.3333, 0.6667, 0.1824], ["C", 0.3333, 0.1667, 0.1824], ["C", 0.5, 0.5, 0.1824], ["C", 0.6667, 0.8333, 0.1824], ["C", 0.5, 1.0, 0.1824], ["C", 0.6667, 0.3333, 0.1824], ["C", 0.8333, 0.6667, 0.1824], ["C", 0.8333, 0.1667, 0.1824], ["Si", 1.0, 0.5, 0.2246], ["Si", 0.1667, 0.8333, 0.2246], ["Si", 0.0, 0.0, 0.2246], ["Si", 0.1667, 0.3333, 0.2246], ["Si", 0.3333, 0.6667, 0.2246], ["Si", 0.3333, 0.1667, 0.2246], ["Si", 0.5, 0.5, 0.2246], ["Si", 0.6667, 0.8333, 0.2246], ["Si", 0.5, 1.0, 0.2246], ["Si", 0.6667, 0.3333, 0.2246], ["Si", 0.8333, 0.6667, 0.2246], ["Si", 0.8333, 0.1667, 0.2246], ["C", 0.1667, 0.6667, 0.2387], ["C", 0.3333, 0.0, 0.2387], ["C", 0.1667, 0.1667, 0.2387], ["C", 0.3333, 0.5, 0.2387], ["C", 0.5, 0.8333, 0.2387], ["C", 0.5, 0.3333, 0.2387], ["C", 0.6667, 0.6667, 0.2387], ["C", 0.8333, 0.0, 0.2387], ["C", 0.6667, 0.1667, 0.2387], ["C", 0.8333, 0.5, 0.2387], ["C", 0.0, 0.8333, 0.2387], ["C", 0.0, 0.3333, 0.2387], ["H", 0.1667, 0.6667, 0.2626], ["H", 0.3333, 0.0, 0.2626], ["H", 0.1667, 0.1667, 0.2626], ["H", 0.3333, 0.5, 0.2626], ["H", 0.5, 0.8333, 0.2626], ["H", 0.5, 0.3333, 0.2626], ["H", 0.6667, 0.6667, 0.2626], ["H", 0.8333, 0.0, 0.2626], ["H", 0.6667, 0.1667, 0.2626], ["H", 0.8333, 0.5, 0.2626], ["H", 0.0, 0.8333, 0.2626], ["H", 0.0, 0.3333, 0.2626], ["Al", 0.8318, 0.7187, 0.7619], ["Al", 0.9596, 0.9592, 0.8124], ["Al", 0.5047, 0.5452, 0.7252], ["O", 0.5701, 0.6305, 0.8011], ["O", 0.3519, 0.959, 0.7406], ["O", 0.7676, 0.1315, 0.7543], ["O", 0.2929, 0.7334, 0.7086], ["O", 0.3183, 0.0084, 0.9214], ["O", 0.4252, 0.152, 0.6962], ["O", 0.6047, 0.6291, 0.9152], ["O", 0.2981, 0.8545, 0.8104], ["O", 0.4992, 0.4765, 0.6488], ["O", 0.5258, 0.7194, 0.8638], ["Al", 0.917, 0.2473, 0.7307], ["Al", 0.9495, 0.9678, 0.7196], ["Al", 0.1654, 0.7308, 0.877], ["Al", 0.6297, 0.3639, 0.8886], ["O", 0.1489, 0.1214, 0.9137], ["O", 0.0711, 0.9108, 0.7019], ["O", 0.9922, 0.5113, 0.8077], ["Zn", 0.4871, 0.33, 0.8278], ["O", 0.8661, 0.2931, 0.6967], ["Al", 0.0006, 0.5402, 0.7667], ["Zn", 0.5022, 0.7034, 0.9412], ["Al", 0.6374, 0.5072, 0.9408], ["O", 0.8022, 0.6466, 0.9626], ["O", 0.0616, 0.3384, 0.845], ["O", 0.2511, 0.1621, 0.7487], ["Al", 0.2731, 0.9796, 0.8291], ["O", 0.5391, 0.4352, 0.8655], ["O", 0.1896, 0.5906, 0.8629], ["O", 0.1938, 0.6663, 0.7597], ["O", 0.7779, 0.5253, 0.9088], ["O", 0.6468, 0.3166, 0.648], ["Al", 0.3923, 0.1358, 0.7346], ["Al", 0.7249, 0.8734, 0.8512], ["Zn", 0.8228, 0.4739, 0.6694], ["Zn", 0.6751, 0.1285, 0.6728], ["O", 0.754, 0.7152, 0.8551], ["O", 0.8728, 0.7655, 0.8003], ["O", 0.5537, 0.1703, 0.8973], ["Al", 0.1384, 0.4225, 0.8815], ["O", 0.9926, 0.4793, 0.9635], ["O", 0.0141, 0.989, 0.9638], ["O", 0.0158, 0.3794, 0.9105], ["O", 0.8518, 0.1819, 0.6475], ["Al", 0.1996, 0.1724, 0.7859], ["O", 0.3425, 0.3355, 0.8008], ["O", 0.931, 0.847, 0.9052], ["O", 0.4999, 0.3398, 0.921], ["O", 0.5178, 0.6712, 0.7003], ["Al", 0.0108, 0.3401, 0.6687], ["Zn", 0.2146, 0.2822, 0.7176], ["O", 0.1765, 0.8422, 0.6495], ["O", 0.6608, 0.5701, 0.7464], ["O", 0.3484, 0.8806, 0.8694], ["O", 0.8131, 0.4115, 0.7593], ["O", 0.6957, 0.465, 0.8127], ["O", 0.1975, 0.9931, 0.8656], ["O", 0.3367, 0.6569, 0.6467], ["O", 0.0068, 0.1511, 0.7193], ["O", 0.3459, 0.1937, 0.6469], ["Al", 0.8548, 0.6861, 0.8835], ["O", 0.1629, 0.3352, 0.9622], ["O", 0.8534, 0.178, 0.9629], ["O", 0.6616, 0.988, 0.8665], ["O", 0.3281, 0.1645, 0.9641], ["O", 0.9907, 0.4822, 0.6493], ["Zn", 0.1534, 0.8111, 0.7315], ["Al", 0.1377, 0.5122, 0.8274], ["Al", 0.4901, 0.8479, 0.8799], ["Zn", 0.9122, 0.18, 0.8205], ["O", 0.82, 0.8614, 0.6927], ["O", 0.9424, 0.9944, 0.8532], ["Al", 0.2167, 0.5523, 0.7303], ["Zn", 0.7069, 0.9325, 0.7721], ["Zn", 0.2999, 0.3232, 0.9285], ["O", 0.6741, 0.4269, 0.6983], ["O", 0.1569, 0.7142, 0.9157], ["O", 0.1769, 0.8569, 0.964], ["O", 0.8558, 0.6727, 0.6496], ["O", 0.6771, 0.8373, 0.9637], ["O", 0.0458, 0.4133, 0.748], ["O", 0.454, 0.8265, 0.9172], ["O", 0.0161, 0.9915, 0.6469], ["O", 0.4955, 0.9952, 0.6485], ["O", 0.3293, 0.6922, 0.9636], ["Al", 0.4938, 0.5583, 0.8828], ["O", 0.9936, 0.683, 0.8643], ["Al", 0.9425, 0.8393, 0.6693], ["Zn", 0.349, 0.5075, 0.6697], ["O", 0.4956, 0.833, 0.7633], ["Al", 0.5007, 0.3251, 0.6734], ["Al", 0.6832, 0.4196, 0.7366], ["O", 0.9652, 0.6796, 0.7493], ["Al", 0.646, 0.8318, 0.6845], ["O", 0.6595, 0.8389, 0.6468], ["Al", 0.3145, 0.8332, 0.9396], ["Al", 0.7132, 0.6347, 0.8194], ["Al", 0.7034, 0.2321, 0.7726], ["Al", 0.4518, 0.8761, 0.7275], ["O", 0.7532, 0.2333, 0.8106], ["O", 0.1526, 0.3351, 0.6471], ["O", 0.3068, 0.4474, 0.8941], ["O", 0.4821, 0.0156, 0.9624], ["Al", 0.4895, 0.1732, 0.9403], ["O", 0.6434, 0.3296, 0.9623], ["O", 0.4445, 0.1342, 0.8415], ["Zn", 0.8349, 0.8369, 0.9427], ["O", 0.7574, 0.3575, 0.8622], ["Zn", 0.9701, 0.5525, 0.9248], ["Zn", 0.3338, 0.8107, 0.6671], ["Zn", 0.251, 0.0267, 0.6723], ["Al", 0.0547, 0.0035, 0.8836], ["Al", 0.1749, 0.0158, 0.9436], ["O", 0.358, 0.518, 0.7496], ["O", 0.5574, 0.245, 0.7541], ["Al", 0.3727, 0.0517, 0.883], ["O", 0.5986, 0.9546, 0.7018], ["O", 0.8482, 0.8837, 0.7513], ["Al", 0.8178, 0.4155, 0.8261], ["O", 0.7704, 0.9447, 0.8134], ["O", 0.4126, 0.3839, 0.7036], ["O", 0.1729, 0.4374, 0.6977], ["O", 0.4961, 0.5041, 0.9647], ["O", 0.2915, 0.5856, 0.8046], ["Al", 0.3352, 0.757, 0.7862], ["Zn", 0.6458, 0.1494, 0.8545], ["Al", 0.0027, 0.3276, 0.9476], ["O", 0.157, 0.0146, 0.807], ["O", 0.0212, 0.1341, 0.7922], ["Al", 0.3974, 0.5156, 0.7894]]}, "definitions": "The barrier for holes is the channel's valence edge less the insulator's, and that for electrons is the insulator's conduction edge less the channel's. By our own rule, the glass's valence edge passes over one filled level for every 20 anions, which in oxides usually puts it 0.2 to 0.7 eV under the highest, and with nitrogen can put it further. Its conduction edge passes over up to as many empty levels that are spread over fewer than ten atoms.", "run_times": ["r²SCAN and HSE06 on the channel's crystal (8 atoms): 8 s on 16 vCPUs (Intel Xeon).", "melt, quench and vibrations of the glass with PET-MAD, 6 runs (127 atoms): 2,725 to 2,866 s each on 4 vCPUs (AMD EPYC).", "r²SCAN relaxation of the glass in the DFT code, 6 runs (127 atoms): 168 to 658 s each on 16 vCPUs (AMD EPYC, Intel Xeon).", "levels of the glass in the DFT code, once with HSE06 and twice with dielectric-dependent PBE0, 6 runs (127 atoms): 252 to 1,050 s each on 16 vCPUs (AMD EPYC, Intel Xeon).", "melt and quench of the insulator on the channel with PET-MAD, 10 runs (300 atoms): 1,037 to 1,788 s each on 16 vCPUs (AMD EPYC, Intel Xeon).", "r²SCAN relaxation of the stack in the DFT code, 10 runs (396 atoms): 313 to 825 s each on 16 vCPUs (Intel Xeon)."]}